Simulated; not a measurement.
{"formula": "NaBr", "space_group": "Fm-3m", "property": "an insulator's quasiparticle gap, with spin–orbit coupling", "method": {"name": "G₀W₀ with spin–orbit coupling, starting from the crystal as relaxed in r²SCAN+rVV10", "program": "dft", "run_in": "G₀W₀ with spin–orbit coupling", "as_run": ["G₀W₀ from r²SCAN, by the DFT code, on the structure that r²SCAN+rVV10 relaxed in the DFT code, with the screening's full dependence on frequency and without phonons. Each band edge is then moved as spin–orbit coupling moves it in r²SCAN."], "by_quantity": ["band gap, least direct gap: G₀W₀ from r²SCAN, plus r²SCAN's shift by spin–orbit coupling"], "in_general": "One step of many-body perturbation theory corrects the band edges, usually r²SCAN's. With elements beyond Ni, each then moves as spin–orbit coupling moves it in r²SCAN. Excitons and phonons are left out. On 23 heavy-atom crystals it missed measured gaps by 0.2 eV on average and 0.9 at worst, mostly too wide. Beyond those, CsF's was 0.8 too narrow. Copper's filled d levels make gaps about 1 eV too narrow, probably partly because our basis is incomplete. The DFT code calculates the quasiparticle levels, and r²SCAN's with and without the coupling. Our own scripts extrapolate the first in plane waves and k-points, interpolate them onto the crystal's denser bands, and add the coupling's effect.", "caveats": ["No parameter was fitted to measurement, but r²SCAN is G₀W₀'s usual start here because it came nearest to measured gaps in tests, which may have included this crystal."]}, "notes": ["G₀W₀ from r²SCAN, by the DFT code, on the structure that r²SCAN+rVV10 relaxed in the DFT code, with the screening's full dependence on frequency and without phonons. Each band edge is then moved as spin–orbit coupling moves it in r²SCAN."], "structure": {"cell": {"a": 5.897}, "sites": [["Na", "4a", 0, 0, 0], ["Br", "4b", 0.5, 0.5, 0.5]], "relaxed_in": "r²SCAN+rVV10", "starting_structure": "a measured one from the Crystallography Open Database"}, "values": {"band_gap_by_G₀W₀_plus_r²SCAN's_shift_by_spin–orbit_coupling_in_eV": 7.14, "least_direct_gap_by_G₀W₀_plus_r²SCAN's_shift_by_spin–orbit_coupling_in_eV": 7.14, "excess_of_the_least_direct_gap_over_the_band_gap_by_G₀W₀_plus_r²SCAN's_shift_by_spin–orbit_coupling_in_eV": 0}, "notes_on_the_results": {"notes": ["Band gap in G₀W₀, with spin–orbit coupling: 7.14 eV, direct, at Γ. Without the coupling the band gap is 7.30 eV. The steps and the error that follow are of that gap.", "In r²SCAN without rVV10, G₀W₀'s two edge states lie 5.07 eV apart. With bare exact exchange in place of r²SCAN's exchange and correlation they would lie 12.0 eV apart, so screening takes back 4.7 eV. The quasiparticles' weights Z are 0.82 at the top and 0.86 at the bottom.", "Convergence: 128 k-points, with the screening and the empty bands cut off at 100 eV, give an unconverged 7.05 eV. Extrapolating the mesh, from 64 and 128 points, changes that by −0.01 eV. Extrapolating the basis, by runs with harder PAW files and cutoffs of up to 600 eV on a coarser mesh, changes it by +0.26 eV. The numerical error is about ±0.06 eV, mostly from the basis."], "on_the_method": {"caveats": ["The numerical error is about ±0.06 eV, mostly from the basis."], "uncertainty_of_the_calculation": {"band gap": "0.06 eV"}}}, "run_times": {"this_calculation": ["G₀W₀@r²SCAN quasiparticle energies with their ground state, 6 runs (2 atoms): from 2 s (2×2×2 k-mesh, 124 bands, 100 eV screening cutoff) to 3.5 min (2×2×2 k-mesh, 1,724 bands, 600 eV screening cutoff) on 4 vCPUs (Intel Xeon), summing to 6.7 min.", "r²SCAN single point, 2 runs (2 atoms): 1 s (6×6×6 k-mesh) and 1 s (9×9×9 k-mesh) on 4 vCPUs (Intel Xeon).", "r²SCAN single point with band energies, 2 runs (2 atoms, 6×6×6 k-mesh): 1 s (bands at 45 k-points) and 1 s (bands at 2 k-points) on 4 vCPUs (Intel Xeon).", "r²SCAN+SOC single point with band energies (2 atoms, 6×6×6 k-mesh, with a search for the band edges over many further k-points): 4 s on 4 vCPUs (Intel Xeon).", "Together these used 27 vCPU-minutes."]}}